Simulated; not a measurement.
{"formula": "Sr3VO6", "space_group": "Cmc2_1", "property": "altermagnetism and spin splitting", "method": {"name": "r²SCAN", "program": "dft", "known_error": "Its classing of a given order agreed with a second analysis for all 137 antiferromagnets in our tests, so it is as sure as the calculated order and structure."}, "notes": ["The remaining notes are on the crystal's structure and ground state.", "Where the moments lie on non-metals, the gap in r²SCAN can be far narrower than a hybrid functional's.", "r²SCAN can choose the wrong magnetic order, or give one to a crystal that really has none."], "caution": "The crystal's structure or ground state is in some doubt; see the notes after the results.", "structure": {"cell": {"a": 9.894, "b": 12.389, "c": 5.439}, "sites": [["Sr", "4a", 0, 0.1039, 0], ["Sr", "8b", 0.1938, 0.3912, 0.0339], ["V", "4a", 0, 0.3047, 0.5765], ["O", "4a", 0, 0.2939, 0.2601], ["O", "4a", 0, 0.4352, 0.6798], ["O", "8b", 0.1382, 0.2445, 0.7071], ["O", "8b", 0.1626, 0.0091, 0.2682]], "relaxed_in": "r²SCAN", "starting_structure": "a calculated one from the Alexandria database"}, "values": {"is_altermagnet": false, "largest_spin_moment_within_a_sphere_μB": 0.45, "best_other_order_less_best_altermagnet_meV_per_magnetic_atom": -3.7}, "ground_state": {"method": "r²SCAN", "program": "dft", "energy_above_hull_meV_per_atom": 79, "magnetic_order": "antiferromagnetic"}, "notes_on_the_results": {"notes": ["In the calculated order, spins are opposed in half of the O4–O4 pairs at 2.73 Å and in none at 3.22 Å. An element's sites are numbered as they come in the structure. The real crystal's pattern can be another.", "It isn't an altermagnet, since a translation takes one spin's atoms to the other's, which makes the two spins' bands the same at every k-point. Of the orders that were searched, the best altermagnet lies 3.7 meV per magnetic atom higher. That compares the best order of each sort on the structure and k-points of the search's rougher runs, and so leaves out what each gains by relaxing.", "The remaining notes are on the crystal's structure and ground state.", "In its magnetic order, a distortion strains the crystal by up to 0.4% and shifts atoms by up to 0.08 Å, which is averaged out in the structure that is given."]}}